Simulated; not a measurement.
{"formula": "Li3Sc2PuS6", "space_group": "C2/m", "property": "relaxed structure and formation energy", "method": {"name": "r²SCAN", "program": "dft", "known_error": "On compounds of Pa to Cm in our tests, with or without rVV10, it missed over 50 measured formation enthalpies by 0.07 to 0.08 eV per atom and 147 volumes by 2.2% on average."}, "notes": ["A learned potential took the relaxation's first steps, and DFT finished it. No distortion of lower symmetry was looked for, except any that an order of spins or orbitals brings, so the crystal may be unstable against one.", "The values with spin–orbit coupling rest on a further run, with no atom moved and the spins started along c. All the others leave it out. With Pa to Cm we haven't tested the coupling's effect on the formation energy against measurement, and it can differ much between functionals and between programs.", "The hull is built from a list of measured and predicted phases of these elements, in the same method. Most of those were relaxed by a learned potential and then loosely by DFT, which in a few left the potential's cell as it was.", "In our tests the cohesive energies of 22 transition metals missed by 0.4 eV per atom on average, and a compound carries its elements' errors in proportion.", "In our tests the cohesive energies of Th to Cm missed by up to 1 eV per atom.", "The density takes Pu's mass number as 244.", "A label such as Li1 counts that element's sites, in the structure's order.", "The formation energy is relative to bcc Li, hcp Sc (ferromagnetic in r²SCAN, unlike the real metal; the moments lower that metal by about 40 meV per Sc atom), distorted δ-Pu (not its usual form, antiferromagnetic in r²SCAN, unlike the real metal) and orthorhombic S₈.", "Our list of phases has no other structure of this formula, so none was compared.", "A partly filled 5f shell has several states in r²SCAN, and a calculation can end in one that is up to 0.1 eV per atom above the lowest, with another gap and another ranking of the magnetic orders.", "The moments on plutonium are the spins alone, without the orbital moment, which opposes the spin and is usually as large or larger. The real moments on plutonium, and their order, may be quite different, or they may vanish. With five 5f electrons plutonium's real moment is about 1 μB at most, and with six it is zero, so a larger spin here doesn't mean a larger real moment.", "Plutonium has no stable isotope, so this crystal is radioactive.", "With spin–orbit coupling a gap in r²SCAN is usually too narrow, so it needn't be nearer the real one than the gap without.", "r²SCAN can choose the wrong magnetic order, or give one to a crystal that really has none."], "caution": "Some of these results are doubtful; see the notes after them.", "values": {"formation_energy_eV_per_atom": -1.972, "energy_above_hull_meV_per_atom": 18, "cohesive_energy_eV_per_atom": 4.78, "band_gap_eV": 0.93, "gap_is_direct": true, "least_direct_gap_eV": 0.93, "density_g_per_cm3": 3.95, "volume_Å3_per_atom": 19.14, "magnetic_order": "antiferromagnetic", "kind_of_order_is_decided_in_this_method": false, "net_moment_μB_per_formula_unit": 0.0, "formation_energy_with_spin_orbit_eV_per_atom": -1.966, "band_gap_with_spin_orbit_eV": 0.71, "dimensions_of_bonding": 3, "is_polar": false, "nearest_neighbours_Å": {"Li–S": 2.58, "Sc–S": 2.6, "Pu–S": 2.75}, "neighbours": {"Li1": "6 S (2 at 2.59 and 4 at 2.75 Å) [LiS₆ octahedron, angles 87 to 93°]", "Li2": "6 S (2 at 2.58, 2 at 2.75 and 2 at 2.78 Å) [LiS₆ octahedron, angles 88 to 94°]", "Sc": "6 S (2 at 2.60 and 4 at 2.61 Å) [ScS₆ octahedron, angles 86 to 93°]", "Pu": "6 S (4 at 2.75 and 2 at 2.76 Å) [PuS₆ octahedron, angles 86 to 94°]", "S1": "3 Li (1 at 2.59 and 2 at 2.78 Å), 2 Sc at 2.61 Å and 1 Pu at 2.76 Å", "S2": "3 Li (1 at 2.58 and 2 at 2.75 Å), 2 Sc at 2.60 and 2.61 Å and 1 Pu at 2.75 Å"}, "shortest_distances_of_other_pairs_Å": {"Li–Sc": 3.74, "Li–Li": 3.76, "Li–Pu": 3.77, "Sc–Sc": 3.8, "Sc–Pu": 3.8}, "lowest_mixture_of_other_formulas": [{"formula": "LiScS2", "space_group": "R-3m", "share_of_atoms": 0.667, "formation_energy_eV_per_atom": -2.023, "structure_is_from": "the Materials Project"}, {"formula": "Pu2S3", "space_group": "Pnma", "share_of_atoms": 0.208, "formation_energy_eV_per_atom": -2.167, "structure_is_by_analogy": true}, {"formula": "Li2S", "space_group": "Fm-3m", "share_of_atoms": 0.125, "formation_energy_eV_per_atom": -1.511, "structure_is_from": "the Materials Project"}], "energy_above_that_mixture_meV_per_atom": 18}, "structure": {"cell": {"a": 6.604, "b": 11.405, "c": 6.482, "beta": 109.74}, "sites": [["Li", "2a", 0, 0, 0], ["Li", "4g", 0, 0.3293, 0], ["Sc", "4h", 0, 0.1664, 0.5], ["Pu", "2d", 0, 0.5, 0.5], ["S", "4i", 0.2298, 0, 0.7453], ["S", "8j", 0.2435, 0.1756, 0.2576]], "relaxed_in": "r²SCAN", "before_relaxation": {"source": "a calculated one from the Alexandria database", "space_group": "C2/m", "cell": {"a": 6.57, "b": 11.384, "c": 6.477, "beta": 109.76}, "sites": [["Li", "2a", 0, 0, 0], ["Li", "4g", 0, 0.3319, 0], ["Sc", "4h", 0, 0.1666, 0.5], ["Pu", "2d", 0, 0.5, 0.5], ["S", "4i", 0.234, 0, 0.7457], ["S", "8j", 0.2448, 0.174, 0.2564]]}}, "notes_on_the_results": {"notes": ["Through its 6 S, each Li shares edges with 6 Li, 4 Sc and 2 Pu, and corners with 4 Sc and 2 Pu. Through its 6 S, Sc shares edges with 6 Li, 3 Sc and 3 Pu, and corners with 6 Li. Through its 6 S, Pu shares edges with 6 Li and 6 Sc, and corners with 6 Li.", "The magnetic order is undecided, since the lowest states are too close to rank with confidence.", "The gap depends on the order: in r²SCAN and on the same k-points, another state, with a net moment of 5.0 μB per formula unit, has a gap that is 0.10 eV narrower.", "Its gap is called direct or indirect in the zone of the magnetic cell, which is twice as large as the crystal's primitive cell and folds its bands. r²SCAN puts the filled 5f levels of plutonium too high and the empty ones too low, so the real gap may be much wider than r²SCAN's."]}, "run_times": {"relaxation_and_ground_state": ["The learned potential PET-OMat, first guess at the structure, which DFT may not use (12 atoms): 9 s on 4 vCPUs (AMD EPYC).", "r²SCAN single point, 5 runs (12 atoms, spin-polarised): from 71 s (36 k-points) to 1.8 min (100 k-points, light settings) on 4 vCPUs (Intel Xeon), summing to 8.1 min.", "r²SCAN single point, 10 runs (spin-polarised): from 19 s (12 atoms, 192 k-points) to 96 s (24 atoms, 64 k-points, light settings) on 16 vCPUs, summing to 7.0 min.", "r²SCAN relaxation (12 atoms, 100 k-points, spin-polarised, 7 steps): 65 s on 16 vCPUs (Intel Xeon).", "r²SCAN single point with band energies, 3 runs (24 atoms, spin-polarised): from 15 s (30 k-points, bands at 12 k-points) to 1.7 min (96 k-points, bands at 91 k-points) on 16 vCPUs, summing to 3.2 min.", "r²SCAN+SOC single point with band energies, 2 runs (24 atoms, 30 k-points): 4.8 min (bands at 12 k-points) and 23 min (with a search for the band edges over many further k-points) on 16 vCPUs (Intel Xeon).", "Together these used 11 vCPU-hours."]}}